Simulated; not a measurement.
{"formula": "Ni6OF11", "space_group": "Amm2", "property": "effective masses", "method": {"name": "r²SCAN+U without spin–orbit coupling or phonons, as the bare bands' conductivity masses, averaged over each edge's carriers at 300 K", "program": "The DFT code and BoltzTraP2 26.3.1"}, "notes": ["A carrier's mass is the harmonic mean over directions.", "The distance to the next band is the least at one k-point, among the states within 0.1 eV of the edge.", "A density-of-states mass is that of one band with both spins which would hold as many carriers.", "The moments are held in their order, which a real crystal may have lost at 300 K. Another order, even of nearly the same energy, can halve or double a heavy mass.", "Values are capped at 50 mₑ. A heavier mass is only rough, and the interpolation's noise can make it far too light.", "The calculated cell is nearly 3 copies of a smaller one. That folds the bands, so the next band can be the same one, brought from another wavevector.", "These masses can depend strongly on the U, and with the same U two codes differed by a quarter in one of our tests. Real carriers in such a crystal may hop as small polarons, which are left out.", "The remaining notes are on the crystal's structure and ground state.", "In our tests on five chlorides and bromides, the gap in r²SCAN with a U was up to 1.5 eV too narrow. We have tested no fluoride, whose gap may be several eV too narrow.", "r²SCAN+U can choose the wrong magnetic order, or give one to a crystal that really has none."], "caution": "Some of these results are doubtful; see the notes after them.", "structure": {"cell": {"a": 3.066, "b": 19.858, "c": 6.556}, "sites": [["Ni", "2a", 0, 0, 0], ["Ni", "2b", 0.5, 0, 0.4822], ["Ni", "4d", 0, 0.1671, 0.4958], ["Ni", "4e", 0.5, 0.1667, 0.9949], ["O", "2a", 0, 0, 0.295], ["F", "2a", 0, 0, 0.6912], ["F", "4d", 0, 0.1659, 0.1926], ["F", "4d", 0, 0.1677, 0.7982], ["F", "4e", 0.5, 0.0661, 0.9903], ["F", "4e", 0.5, 0.1015, 0.4955], ["F", "4e", 0.5, 0.2327, 0.4957]], "relaxed_in": "r²SCAN+U (U = 2.4 eV on Ni)", "starting_structure": "a calculated one from the Materials Project"}, "values": {"electron_mass_mₑ": 6.7, "electron_masses_by_direction_mₑ": {"along a": 3.8, "along c": 5.5, "along b": "over 50"}, "electron_density_of_states_mass_mₑ": 4.2, "effective_density_of_conduction_states_at_300_K_per_cm3": 2.1e+20, "distance_to_the_next_conduction_band_of_its_spin_eV": 2.69, "distance_to_the_conduction_bottom_of_the_other_spin_eV": 3.27, "hole_mass_mₑ": 2.2, "hole_masses_by_direction_mₑ": {"along c": 1.5, "along a": 1.5, "along b": "over 50"}, "hole_density_of_states_mass_mₑ": 3.1, "effective_density_of_valence_states_at_300_K_per_cm3": 1.3e+20, "distance_to_the_next_valence_band_of_its_spin_eV": 0.33, "distance_to_the_valence_top_of_the_other_spin_eV": 0.67}, "ground_state": {"method": "r²SCAN+U", "program": "dft", "energy_above_hull_meV_per_atom": 37, "magnetic_order": "ferrimagnetic"}, "notes_on_the_results": {"notes": ["Electrons: 3.82 mₑ along a, 5.45 along c and 800 along b, with a harmonic mean of 6.72. Their density-of-states mass, that of one band with both spins which would hold as many carriers as all their valleys do, is 4.16 mₑ. At the edge's own wavevector, the next band of its spin lies 3.04 eV higher. Among the states within 0.1 eV of the edge, that vertical distance falls to about 2.69 eV. The other spin's edge lies about 3.27 eV higher.", "Holes: 1.46 mₑ along c, 1.52 along a and over 100000 along b, with a harmonic mean of 2.24. Their density-of-states mass, that of one band with both spins which would hold as many carriers as all their valleys do, is 3.06 mₑ. At the edge's own wavevector, the next band of its spin lies 0.39 eV lower. Among the states within 0.1 eV of the edge, that vertical distance falls to about 0.33 eV. The other spin's edge lies about 0.67 eV lower.", "The gap of these bands, 1.04 eV, is well under HSE06's, 2.56, but HSE06 can overstate the gaps of such compounds, so either may be the nearer."], "on_the_method": {"known_error": "We have no test on magnets or on bands as narrow as its electrons', whose masses depend strongly on the functional and the U, and whose real carriers often hop as small polarons."}}, "run_times": {"this_property": ["r²SCAN+U single point with band energies, 6 runs (18 atoms, 192 k-points, spin-polarised): from 23 s (bands at 65 k-points) to 3.6 min (bands at 227 k-points) on 16 vCPUs (Intel Xeon), summing to 8.0 min.", "BoltzTraP2, band interpolation and Boltzmann transport (18 atoms, 3 bands, 509 irreducible k-points): 6 s on 4 vCPUs (AMD EPYC).", "Together these used 2.1 vCPU-hours."]}}